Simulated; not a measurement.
{"formula": "Cs3Bi2Cl9", "space_group": "P-3m1", "property": "Pockels effect", "method": {"name": "the symmetry of the structure as r²SCAN+rVV10 relaxed it, within 0.03 Å", "program": "dft", "known_error": "It is exact for that structure, but the relaxation can lose a weak distortion, and can't find one that the starting structure's symmetry forbids."}, "notes": ["The values leave out spin–orbit coupling.", "The remaining notes are on the crystal's structure and ground state.", "Without spin–orbit coupling, the gap in r²SCAN+rVV10 of a compound of Pb, Bi or Po can be far wider than the real one, as it is in PbTe and Bi₂Te₃.", "With spin–orbit coupling a gap in r²SCAN+rVV10 is usually too narrow, so it needn't be nearer the real one than the gap without."], "values": {"largest_r_pm_per_V": 0.0, "largest_n3r_pm_per_V": 0.0, "largest_n3r_over_the_permittivity_along_the_field_pm_per_V": 0.0}, "structure": {"cell": {"a": 7.546, "c": 9.373}, "sites": [["Cs", "1a", 0, 0, 0], ["Cs", "2d", "1/3", "2/3", 0.339], ["Bi", "2d", "1/3", "2/3", 0.8084], ["Cl", "3e", 0.5, 0, 0], ["Cl", "6i", 0.1663, 0.8337, 0.661]], "relaxed_in": "r²SCAN+rVV10", "starting_structure": "a calculated one from the Materials Project"}, "ground_state": {"method": "r²SCAN+rVV10", "program": "dft", "energy_above_hull_meV_per_atom": 0, "magnetic_order": "none"}, "notes_on_the_results": {"notes": ["It is zero, since the crystal has an inversion centre.", "The remaining notes are on the crystal's structure and ground state.", "The crystal's relaxation began in space group P321 with 14 atoms in the primitive cell, and ended within 0.03 Å of the higher symmetry of space group P-3m1."]}}